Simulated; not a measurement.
{"formula": "TiTaO4", "space_group": "Cmm2", "property": "refractive index and optical absorption", "method": {"name": "r²SCAN+U by independent particles, moved to HSE06's gap, without excitons, local fields, phonons or spin–orbit coupling", "program": "dft", "known_error": "We have no test on magnets, and in our tests on 54 other crystals with direct gaps over 1.2 eV, it missed the refractive index measured below the gap by 3% on average."}, "notes": ["In a magnet one shift for all transitions is crude, and those within an ion's own shell, which colour many such crystals, are missing.", "HSE06 can hold up moments and open a false gap in a compound that is really a metal, as many with one d electron or a mixed valence are.", "The onsets share the error of HSE06's gap. In our tests on seven magnetic oxides of Ti or V, HSE06's gap was 0.9 to 2.2 eV wider than the measured one.", "The remaining notes are on the crystal's structure and ground state.", "r²SCAN+U can choose the wrong magnetic order, or give one to a crystal that really has none.", "A U can give moments to a compound with one d electron that really has none, as it does the metal SrVO₃, and VO₂, whose ions really pair."], "caution": "Some of these results are doubtful; see the notes after them.", "values": {"refractive_index_at_long_wavelengths": 2.32, "electronic_permittivity": 5.38, "refractive_index_at_589_nm": 2.13, "refractive_index_at_589_nm_by_polarisation": {"along a": 1.81, "along b": 2.2, "along c": 2.34}, "birefringence_at_long_wavelengths": 0.211, "birefringence_at_589_nm": 0.607, "abbe_number": null, "onset_of_direct_absorption_at_1_per_μm_eV": 1.81, "onset_above_band_gap_eV": 0.05, "onset_of_direct_absorption_at_10_per_μm_eV": 2.04, "direct_absorption_at_589_nm_per_μm": 8.8, "efficiency_of_an_ideal_solar_cell_0.5_μm_thick_by_direct_absorption_percent": 26.0}, "structure": {"cell": {"a": 6.649, "b": 6.706, "c": 9.225}, "sites": [["Ti", "2a", 0, 0, 0], ["Ti", "2a", 0, 0, 0.3238], ["Ti", "2b", 0, 0.5, 0.4941], ["Ta", "2a", 0, 0, 0.6552], ["Ta", "2b", 0, 0.5, 0.1708], ["Ta", "2b", 0, 0.5, 0.8311], ["O", "4d", 0.1999, 0, 0.8224], ["O", "4d", 0.2003, 0, 0.5033], ["O", "4d", 0.2051, 0, 0.1549], ["O", "4e", 0, 0.2991, 0.3221], ["O", "4e", 0, 0.2977, 0.6703], ["O", "4e", 0, 0.3103, 0.9923]], "relaxed_in": "r²SCAN+U (U = 1.4 eV on Ti)", "starting_structure": "a guess, made by putting other elements into another crystal's structure, and relaxing or resizing it with learned potentials"}, "ground_state": {"method": "r²SCAN+U", "program": "dft", "energy_above_hull_meV_per_atom": 9, "magnetic_order": "antiferromagnetic", "kind_of_order_is_decided_in_this_method": false}, "notes_on_the_results": {"notes": ["Every transition is moved up by 0.81 eV, which makes the least direct gap 1.79 eV, as in HSE06. That is also its band gap, to within 0.02 eV.", "The transition across r²SCAN+U's least direct gap is forbidden or nearly so: its Kane energy 2|p|²/m is under 0.01 eV. No transition at that point up to 3.0 eV higher has a mean Kane energy of 1 eV.", "The polarisations' onsets lie close together: their spread, from where one reaches 1 per μm to where all do, is 0.03 eV.", "Up to 9 eV, the mean ε₂, smoothed, has peaks of 1.8 at 2.0 eV, 2.5 at 2.9 eV and 6.6 at 6.2 eV.", "Light of 589 nm lies above the direct gap, so the index there is the real part of a complex one, which we haven't tested and which can change fast with the wavelength. The mean index doesn't rise from 656 nm to 486, where it is 2.69 and 2.44, so it has no Abbe number.", "The mean indices, the absorption, its onsets and the efficiency are from n and k averaged over the three principal polarisations, whose permittivities are the eigenvalues of the complex tensor. The electronic permittivity is the mean of those eigenvalues in the static limit, and so needn't be the mean index squared. At 589 nm the three polarisations have indices of 1.78, 2.21 and 2.39, and coefficients 4πk/λ of 22, 1.8 and 2.9 per μm. The calculated state has less symmetry than the space group, so the principal polarisations aren't those that the space group singles out, and this spectrum is that of one domain. Where the polarisations differ much, a real film or powder can be far from their mean, depending on its grains' size and orientation.", "Sunlight (AM1.5G) offers 20.6 mA/cm² above the band gap of 1.77 eV, of which a film 500 nm thick on a mirror, with no reflection at its front, absorbs 19.3. With only the radiative loss of a perfect absorber with that gap, a film's efficiency would be 26.0%.", "The order of its spins splits polarisations that the given structure makes alike, so the spread of the onsets is unsure, and the birefringence may owe something to that order.", "The remaining notes are on the crystal's structure and ground state.", "The crystal lies 9 meV per atom above another structure of this formula, one from the Materials Project in space group I4_1md.", "The magnetic order is undecided, since the lowest states are too close to rank with confidence.", "The gap depends on the order: in r²SCAN+U and on the same k-points, another state, with a net moment of 1.0 μB per formula unit, has a gap that is 0.29 eV narrower."]}, "run_times": {"this_property": ["HSE06 single point with band energies (36 atoms, 20 k-points, bands at 8 k-points, spin-polarised): 4.8 min on 16 vCPUs (AMD EPYC).", "r²SCAN+U single point with independent-particle optics, 2 runs (36 atoms, 128 k-points, spin-polarised): 3.5 min (1 k-point for the optics, 105 empty bands) and 93 min (155 empty bands) on 16 vCPUs (AMD EPYC).", "Together these used 27 vCPU-hours."]}}